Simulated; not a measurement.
{"property": "formation energy and charge levels of a defect in a 2D semiconductor or insulator", "host": "monolayer WSe₂ (2H)", "formula": "WSe2", "defect": "Mo on a site of W beside a vacancy on a site of Se", "symbol": "Mo_W–v_Se", "series": ["Atoms on a site of W, beside a vacancy on a site of Se, in monolayer WSe₂, with what is put in changing", "Monolayers with Mo on the site of a cation beside a vacancy on the site of an anion, with the host changing"], "method": "Plane-wave PAW DFT in our DFT code, on a free-standing monolayer that repeats only in its plane, with no symmetry and no vibrations. r²SCAN+rVV10 made 70 rough relaxations in a cell of 48 sites at one k-point, from different sites, remade bonds, random moves and net spins, and from the lowest neutral shapes among 120 relaxations in the learned potential PET-MAD and in another. r²SCAN+rVV10 relaxed the lowest few at each charge in the main cell of 108 sites at Γ, and HSE06, which has no dispersion here, relaxed the lowest few of those, and each charge's shape at the next. r²SCAN+rVV10 also tried HSE06's lowest. rev-vdW-DF2 relaxed only r²SCAN+rVV10's lowest, or failing that HSE06's. Each of these three functionals has its own lattice, which is held. Forces were brought under 0.025 eV/Å. The charges from −2 to +2 were tried. The screened hybrid is a single point on HSE06's structure. It is r²SCAN with a share of exact exchange that follows the sheet's calculated screening, from 6% at short range to 100% at long range. Spin–orbit coupling is only in the values that name it, which are single points with any moment along the normal. Each listed charge's lowest state in the main cell was tested by our DFT code's search for lower electronic states. A charged cell is corrected to a lone defect by our own form of the dielectric-slab correction (after Komsa and others, Phys. Rev. X 4, 031044), with r²SCAN+rVV10's static polarisabilities and the far atoms' potentials.", "lab_check_and_known_error": "This kind missed its lab check for levels, sites and ionisation energies, and passed it for the type of doping. The levels were measured by tunnelling in Mo and W dichalcogenides on substrates, while these sheets are free, and are themselves uncertain by 0.1 to 0.35 eV. With spin–orbit shifts added, HSE06's one-electron levels missed 21 measured depths by 0.30 eV on average (14% of the gap, against a mark of 10%), mostly by being shallower, and ordered 87% of clearly different pairs rightly. Its charge transition levels missed 12 by 0.29 eV (15%), the screened hybrid's by 0.27 (14%), and both ordered only 55% rightly. HSE06 had the measured type of doping in 24 of 26 cases, and the site, shape or spin in 10 of 14, some of them measured on thicker crystals, and two hosts' ionisation energies missed by 3% on average. Before doubtful measurements were set aside those were 25 of 29, 10 of 15 and, for three hosts, 6%. No formation energy was checked against a measurement. In r²SCAN+rVV10, and mostly in Mo and W dichalcogenides, a cell about twice as large moved formation energies and levels by 0.02 eV on average (under 1% of the mean energy or gap), though a shallow carrier's can move by 0.2. In that functional VASP repeated 49 formation energies to 0.02 eV on average (0.7% of their mean size), and 99 levels to under 0.01 eV (0.3% of the gap). In 59 cases from across this kind, a search with three times the starts found an HSE06 state that was over 0.1 eV lower (4% of a typical gap) at 10 of 195 charges, by up to 0.85 eV, though at none in a Mo or W dichalcogenide.", "definitions": "A defect counts as named while its guests stay near their sites and no other atom leaves its own by most of a bond. Other defects of the same atoms, such as swaps, weren't searched in full. Charge transition levels are thermodynamic, between the lowest shapes and spins found at each charge, and include the weakly screened energy of charging a sheet in vacuum. Of the band gaps, only the screened hybrid's and G₀W₀'s have that energy too, so a level just beyond another method's edge (a negative depth) can be inside a free sheet's gap. The screened hybrid's depths can be a few tenths of an eV too large, as its gap is mostly wider than G₀W₀'s and lacks spin–orbit coupling. A substrate or a dielectric would narrow the gap, and make donors and acceptors shallower. A carrier spreads over the cell if its mean weight on the outer half of the atoms is over 60% of that on all. A charge that is only such a carrier isn't counted, and a method that doesn't hold a charge has no value for its levels. A defect that is positive at mid-gap acts as a donor, and one that is negative as an acceptor, while a neutral one may still be a deep trap. There two charges are given where a level lies within 0.1 eV, and a neutral defect's spread carrier counts as given up. The screening length is 2π times the in-plane polarisability. One-electron levels are Kohn–Sham eigenvalues above that method's valence band, aligned by the far atoms with no charge correction. They're among the ten bands on either side of the last filled one, less those that spread over the cell. Without spin or spin–orbit coupling each holds two electrons. HSE06's solid reservoirs have r²SCAN+rVV10's cells, which are scaled to its own minimum unless they hold layers, chains or molecules. In a limit that is rich in one of the host's elements, the monolayer sets the other's, and no further compound is considered. A method in which the monolayer is unstable against its elements has no such limits. Heights count from the bent sheet, and nearest atoms are in Å from the defect's middle, with z along the normal. Moments are Hirshfeld's. A small v is a vacancy.", "notes": ["At the charge +2, r²SCAN+rVV10 didn't hold a further hole at the defect.", "At the charge +1, r²SCAN+rVV10 didn't hold a further hole at the defect.", "In r²SCAN+rVV10 the level to the charge -2 lies well inside the conduction band, and isn't listed."], "host_values": {"lattice_constants_Å": {"HSE06": [3.287], "r²SCAN+rVV10": [3.299], "rev-vdW-DF2": [3.304]}, "bonds_in_HSE06_Å": {"W–Se": [2.52]}, "band_gap_eV": {"HSE06": 2.08, "screened hybrid": 2.58, "r²SCAN+rVV10": 1.7, "rev-vdW-DF2": 1.6, "r²SCAN+rVV10 with spin–orbit coupling": 1.41, "G₀W₀ from r²SCAN, on HSE06's structure": 2.35}, "valence_band_from_the_vacuum_eV": {"HSE06": -5.47, "screened hybrid": -5.77, "r²SCAN+rVV10": -5.34, "rev-vdW-DF2": -5.31, "r²SCAN+rVV10 with spin–orbit coupling": -5.09}, "static_screening_length_in_r²SCAN+rVV10_Å": 44.1, "formation_energy_eV_per_formula_unit": {"HSE06": -1.94, "r²SCAN+rVV10": -1.62, "rev-vdW-DF2": -1.48}}, "formation_energy_when_neutral_eV": {"from bcc Mo, bcc W and solid Se (P3_121)": {"HSE06": 2.56, "r²SCAN+rVV10": 2.49, "rev-vdW-DF2": 2.33}, "on the two limits": "They are lower bounds, since a guest's own compounds with the host's elements may form first, which can raise them by several eV.", "W-rich, with Mo from bcc Mo": {"HSE06": 1.59, "r²SCAN+rVV10": 1.68, "rev-vdW-DF2": 1.59}, "Se-rich, with Mo from bcc Mo": {"HSE06": 0.62, "r²SCAN+rVV10": 0.87, "rev-vdW-DF2": 0.85}}, "energy_to_part_it_into_its_two_neutral_defects_eV": {"HSE06": -0.04, "r²SCAN+rVV10": -0.03, "rev-vdW-DF2": -0.04}, "charge_with_the_Fermi_level_at_mid_gap": {"HSE06": "0", "screened hybrid": "0", "r²SCAN+rVV10": "0", "rev-vdW-DF2": "0"}, "charges_stable_within_the_gap": {"HSE06": [0, -1], "screened hybrid": [0, -1]}, "charge_transition_levels": [{"transition": "(0/-1)", "from_the_vacuum_eV": {"HSE06": -3.99, "screened hybrid": -4.0, "r²SCAN+rVV10": -4.0, "rev-vdW-DF2": -3.96, "r²SCAN+rVV10 with spin–orbit coupling": -3.98}, "above_the_valence_band_eV": {"HSE06": 1.48, "screened hybrid": 1.77, "r²SCAN+rVV10": 1.35, "rev-vdW-DF2": 1.36, "r²SCAN+rVV10 with spin–orbit coupling": 1.11}, "below_the_conduction_band_eV": {"HSE06": 0.59, "screened hybrid": 0.81, "r²SCAN+rVV10": 0.35, "rev-vdW-DF2": 0.24, "r²SCAN+rVV10 with spin–orbit coupling": 0.31}}], "agreement_of_the_methods": "HSE06, r²SCAN+rVV10 and rev-vdW-DF2 agree on the sign of the formation energy from the elements, and span 0.23 eV, or 9% of the largest. HSE06, screened hybrid, r²SCAN+rVV10 and rev-vdW-DF2 agree on its charge at mid-gap. From the vacuum, the 4 functionals' (0/-1) levels span 0.04 eV, or 2% of HSE06's gap.", "states": [{"charge": 0, "method": "HSE06", "net_spin_μB": 0, "structure": "One Mo lies 0.06 Å along the normal and 0.12 Å sideways from a site of W, with 5 Se at 2.49 and 2.51 (×4) Å and 6 W at 3.09 (×2), 3.25 (×2) and 3.36 (×2) Å. A site of Se is empty, and around it W–W is 3.07 Å, against 3.29 Å in the perfect sheet. The two sites are 2.52 Å apart.", "Bader_charges_e": ["Mo +0.90"], "one_electron_levels_in_the_gap_eV": {"HSE06": ["1.58: empty, 38% on W, 34% on Mo, 28% on Se", "1.70: empty, 60% on W, 31% on Se, 9% on Mo"], "r²SCAN+rVV10 with spin–orbit coupling": ["0.90 (×2): empty", "1.09 (×2): empty"]}, "nearest_atoms": ["Mo 0.00 -0.89 -0.13", "Se 1.58 -1.86 1.59", "Se -1.58 -1.86 1.58", "Se 0.00 0.88 -1.87", "Se 1.61 -1.95 -1.72", "Se -1.61 -1.95 -1.73", "W -1.53 1.79 -0.14", "W 1.54 1.79 -0.14", "Se 3.16 0.89 1.58", "Se -3.16 0.89 1.58", "Se -1.58 3.64 1.58", "Se 1.58 3.64 1.58", "W 3.25 -0.99 -0.07", "W -3.25 -0.99 -0.07", "W 1.63 -3.83 -0.03", "W -1.63 -3.83 -0.03"]}, {"charge": -1, "method": "HSE06", "net_spin_μB": 1, "structure": "One Mo lies 0.11 Å along the normal from a site of W, with 5 Se at 2.50 (×3) and 2.52 (×2) Å and 6 W at 3.19 (×2), 3.26 (×2) and 3.29 (×2) Å. A site of Se is empty, and around it W–W is 2.97 Å, against 3.29 Å in the perfect sheet. The two sites are 2.52 Å apart.", "largest_moments_μB": ["Mo 0.74", "W 0.12", "W 0.10", "W -0.06", "W -0.05"], "Bader_charges_e": ["Mo +0.92"], "one_electron_levels_in_the_gap_eV": {"HSE06": ["0.76: up, filled, 43% on W, 29% on Se, 28% on Mo", "2.01: up, empty, 65% on W, 27% on Se, 8% on Mo", "2.04: down, empty, 47% on W, 34% on Se, 19% on Mo"], "r²SCAN+rVV10 with spin–orbit coupling": ["0.65: filled", "1.33: empty", "1.38: empty"]}, "charge_correction_eV": 0.76, "nearest_atoms": ["Mo 0.00 -0.94 -0.19", "Se -1.58 -1.83 1.57", "Se 1.58 -1.83 1.57", "Se 1.66 -1.93 -1.77", "Se 0.00 0.90 -1.88", "Se -1.66 -1.93 -1.76", "W 1.48 1.88 -0.13", "W -1.49 1.88 -0.13", "Se 3.13 0.95 1.57", "Se -3.13 0.95 1.57", "Se 1.56 3.71 1.59", "Se -1.57 3.71 1.59", "W 3.25 -0.95 -0.07", "W -3.26 -0.95 -0.07", "W 1.64 -3.79 -0.05", "W -1.64 -3.79 -0.05"]}], "run_times": ["r²SCAN+rVV10 single point in our DFT code (48 atoms): 18 s on 4 vCPUs (AMD EPYC).", "r²SCAN+rVV10 rough relaxations of the search, up to eight in turn, in our DFT code, 16 runs (47 atoms): 100 to 3,761 s each on 4 vCPUs (AMD EPYC, Intel Xeon).", "relaxations with a learned potential, and not DFT (47 atoms): 7 s on one shared H100.", "relaxations with the learned potential PET-MAD, and not DFT (47 atoms): 111 s on 16 vCPUs (AMD EPYC).", "r²SCAN+rVV10 single point in our DFT code, 4 runs (107 to 108 atoms): 36 to 146 s each on 16 vCPUs (AMD EPYC).", "r²SCAN+rVV10 relaxation in our DFT code, 9 runs (107 atoms): 52 to 221 s each on 16 vCPUs (AMD EPYC, Intel Xeon).", "HSE06 single point in our DFT code (108 atoms): 14 s on one H200.", "HSE06 relaxation in our DFT code, 2 runs (107 atoms): 14 to 23 s each on one H200.", "HSE06 search for a lower electronic state in our DFT code, 2 runs (107 atoms): 41 to 62 s each on one H200.", "r²SCAN+rVV10 search for a lower electronic state in our DFT code, 2 runs (107 atoms): 312 to 448 s each on 16 vCPUs (AMD EPYC).", "screened hybrid single point in our DFT code (108 atoms): 24 s on one H100.", "screened hybrid single point with a search for a lower electronic state in our DFT code, 2 runs (107 atoms): 47 to 97 s each on one H200.", "rev-vdW-DF2 single point in our DFT code (108 atoms): 27 s on 16 vCPUs (AMD EPYC).", "rev-vdW-DF2 relaxation with a search for a lower electronic state in our DFT code, 2 runs (107 atoms): 94 to 182 s each on 16 vCPUs (AMD EPYC).", "r²SCAN+rVV10 spin–orbit single point in our DFT code (108 atoms): 14 s on one H100.", "r²SCAN+rVV10 spin–orbit single point with a search for a lower electronic state in our DFT code, 2 runs (107 atoms): 18 to 31 s each on one H200."]}